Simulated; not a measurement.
{"formula": "La2Ni5Pt5", "space_group": "Pmmm", "property": "orbital make-up of the electronic states", "method": {"name": "r²SCAN, with Löwdin's projections of the states", "program": "our DFT code", "known_error": "In our tests on 61 crystals, our DFT code and VASP agreed within 0.05 eV on a centre and 1 point on a share nine times in ten, but another choice of orbitals often changes a share by 10 to 60% of itself, and typically moves a centre by 0.1 eV, or by 0.3 for an early metal's d and 0.7 for a metal's p."}, "notes": ["Our DFT code projects the states on free atoms' orbitals, made orthogonal by Löwdin's method, and our own script averages over energy, so counts and shares are approximate.", "A shell's centre is the mean energy of the middle 80% of its filled states, over all its element's atoms, and its marks are the means around their 10% and 90% points. Its count includes its share of the bonds, so a formally empty shell has one too.", "Energies are from the Fermi level, and states are counted down to −12 eV, or −17 for La 5d. A shell may have gaps between its marks, so its centre is a mean and needn't be a level. Weight in a distant band can pull a mark far out, and the centre too.", "Densities of states are of both spins, and are converged to about 5%, except beside narrow peaks and in dips. Those at the Fermi level are averaged over about 0.1 eV, so beside a steep edge they take in its tail.", "The rest of the states lies in shells that aren't named, such as most elements' outer s, or in no orbital, as between the atoms. Most metals' empty p shells aren't projected on, so their neighbours' counts and shares take in part of that weight.", "The d shell of La is wide enough to take in part of the neighbours' states, so its weight in the filled states and at the Fermi level can be too high.", "The f shell of La is empty in the free atom, so its count is mixed in from other states, and its weight in the filled states and at the Fermi level depends much on the projection.", "These states are calculated without spin–orbit coupling, which would split Pt 5d.", "The remaining notes are on the crystal's structure and ground state.", "r²SCAN can give a metal moments that are too large, or that the real one lacks, and can choose the wrong order."], "structure": {"cell": {"a": 4.204, "b": 5.133, "c": 9.225}, "sites": [["La", "1a", 0, 0, 0], ["La", "1g", 0, 0.5, 0.5], ["Ni", "1d", 0.5, 0, 0.5], ["Ni", "4v", 0.5, 0.2486, 0.2575], ["Pt", "1f", 0.5, 0.5, 0], ["Pt", "2q", 0, 0, 0.3339], ["Pt", "2r", 0, 0.5, 0.1811]], "relaxed_in": "r²SCAN", "starting_structure": "a calculated one from the Alexandria database"}, "values": {"filled_shells": {"La 5d": {"electrons_per_atom": 2.2, "centre_eV": -3.17, "lower_mark_eV": -5.8, "upper_mark_eV": -0.8}, "La 4f": {"electrons_per_atom": 0.2, "centre_eV": -2.15, "lower_mark_eV": -4.7, "upper_mark_eV": -0.5}, "Ni 3d": {"electrons_per_atom": 8.8, "centre_eV": -1.73, "lower_mark_eV": -3.7, "upper_mark_eV": -0.6}, "Pt 5d": {"electrons_per_atom": 9.0, "centre_eV": -3.32, "lower_mark_eV": -5.2, "upper_mark_eV": -1.0}}, "states_at_the_fermi_level_per_eV_per_atom": 0.66, "mean_states_per_eV_per_atom_in_ranges_from_the_fermi_level": {"−1.5 to 0 eV": 1.81, "−0.3 to 0 eV": 0.75, "0 to 0.3 eV": 0.65, "0 to 1.5 eV": 0.5}, "shares_at_the_fermi_level_percent": {"Ni 3d": 55, "Pt 5d": 24, "La 5d": 6, "La 4f": 1, "the rest": 15}, "states_at_the_fermi_level_per_eV_per_atom_of_its_element": {"La 5d": 0.22, "La 4f": 0.044, "Ni 3d": 0.87, "Pt 5d": 0.37}}, "ground_state": {"method": "r²SCAN", "program": "our DFT code", "energy_above_hull_meV_per_atom": 73, "magnetic_order": "ferromagnetic"}, "notes_on_the_results": {"notes": ["Within 1.5 eV of the Fermi level the density of states, per eV and atom and averaged over about 0.1 eV, is highest (2.72) at −1.30 eV. It stays above half of that from −2.58 to −0.53 eV, which reaches beyond those 1.5 eV. Within 1.5 eV of the Fermi level it is lowest (0.28) at +0.90 eV.", "The remaining notes are on the crystal's structure and ground state.", "Another structure of this formula, one built by analogy with a form of La₂Pd₅Pt₅, in space group Pmmm too but with its atoms arranged differently, lies 70 meV per atom below the crystal."]}, "run_times": {"this_property": ["Our DFT code, r²SCAN single point with density of states (12 atoms, 252 k-points, 1,456-point k-mesh for the density of states, spin-polarised): 2.4 min on 16 vCPUs (Intel Xeon)."]}}